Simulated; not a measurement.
{"subject": "A step of wet etching: the Si–Ge bond of SiH(GeH₃)₂–GeH₃, attacked in water by OH⁻, with 3 further water molecules", "context": "The cluster is a free molecule that stands for one site of SiGe, with no lattice to hold it. The etchant is met in TMAH, KOH and ammonia baths. Clusters and etchants are crossed systematically, so this needn't be a workable etch, and one step's rate isn't a film's etch rate.", "cluster_smiles": "[GeH3][SiH:1]([GeH3])[GeH3:2]", "etchant_smiles": "[OH-:3]", "numbered_atoms": "1 is the centre, 2 leaves it, and 3 or an atom like it attacks. Protons on N, O, S and halogens are free to move, so the names are of the starting forms.", "total_charge": -1, "method": {"search": "A learned potential (OrbMol-v2), with a correction for the solvent that we fitted to DFT, searched at random for the complexes, intermediates and saddles, with protons passing directly or by way of the other molecules. It kept only paths on which the named etchant breaks the named bond, though a water may bind the centre too, and which leave the cluster's other bonds whole. So an attack by another of the molecules, on another bond or on a capping group may be faster. Most of that search ran on a quicker network that we taught to copy the potential, which then refined the lowest. All structures are closed shells, so no path by way of radicals, or of the solid's own electrons and holes, was searched.", "structures_and_vibrations": "B3LYP-D4 in PySCF, in a C-PCM continuum of water with SMD's radii (but at least 2 Å for metals), then converged the lowest candidates, followed each saddle downhill to both its ends by relaxations in short steps, and gave the vibrations, by differences of its forces. Its basis is def2-SVP on H to F, and def2-TZVP on heavier atoms without the main groups' f functions, with diffuse functions on N, chalcogens and halogens. Every structure, vibration and energy here is from DFT or beyond. ", "energies": "Final energies are single points by PySCF, in the def2-TZVPD basis with density fitting, in SMD's continuum of water at 25 °C, with SMD18's radii for Br and I and at least 2 Å for each metal. Elements past Kr have def2's scalar-relativistic core potentials, and there is no other relativity, no spin–orbit coupling and no counterpoise correction. The second continuum is C-PCM, with 1.2 times the van der Waals radii (1.32 Å for H, and at least 2.4 Å for metals) and no surface tensions. The values in a vacuum are on the same structures. There most ions with two or more negative charges don't bind their last electrons, which only the basis holds in. CCSD(T) is a composite estimate of its basis limit in a vacuum, with ωB97M-V's solvation energy added: Hartree–Fock in quadruple zeta, MP2's correlation extrapolated from triple and quadruple zeta (both by PySCF), and Psi4's DLPNO-CCSD(T) less its local MP2 in triple zeta, with its normal cut-offs, but for a tight one on pairs and looser ones on triples. The bases are jun-cc-pV(n+d)Z for H, B to F and Al to Cl, cc-pwCVnZ for the d block, and aug-cc-pwCVnZ less its highest diffuse shell for the heavier p block, with core potentials from Cu on. The d block's outer cores and the heavier p block's d shells are correlated, and other cores are frozen. On 14 small reactions of ours, the local approximation was 0.014 eV (0.6% of their mean size) from canonical CCSD(T) on average, and at most 0.04 eV (3%), and bound every complex a little too weakly.", "charges_and_bond_orders": "Charges, Wiberg's bond orders (both in intrinsic atomic orbitals) and frontier levels are ωB97M-V's in SMD. Atoms are numbered by their lines in that point's own structure, and angles are in degrees.", "free_energies": "A free energy adds to each method's energy the zero-point and thermal terms of a rigid rotor and harmonic oscillator, with Grimme's free-rotor entropy for soft modes, at 1 mol/L. Each state is the lowest arrangement that was found for it, with no symmetry number or entropy of conformers, so values are for one bond. Changes of conformer and of hydrogen bonds, the moves of protons away from an intermediate's centre or within the reactants' and products' complexes, and a metal's uptake of water are all taken to be fast.", "barriers_and_rates": "The barrier is the largest rise in free energy along the path, from the separate reactants, their complex, or any intermediate that is reached before that rise's top. B3LYP-D4, with estimated thermal terms, judges which minima off the path are so reached. But where such a minimum seemed deep enough to raise the barrier, and its way in lay within about 30 kJ/mol of that top, ωB97M-V at 25 °C settles it for all methods. Every method's barrier is along the path that is lowest by ωB97M-V, which needn't be its own lowest. Rates are Eyring's, with no tunnelling or recrossing. The continuum is that of pure water at 25 °C at every temperature, which is a rough stand-in for a hot or concentrated bath, and its own entropy is counted in the energy. Bringing molecules together costs a gas's entropy here, so a barrier from the separate reactants probably grows too fast with temperature, by roughly 15 kJ/mol in 100 K, and these rates give no reliable activation energy."}, "known_errors": "These calculations missed their check against measurements, in every method. On 31 measured rates of molecules in water, ωB97M-V's barriers are 13 kJ/mol (17%) off on average, which is over a hundredfold in rate. It orders 49 of 53 clearly different pairs of molecules' rates rightly, but its differences are about as far off as the measured ones are large. Against 19 etch rates of Si, Ge and their compounds, each taken as one site's barrier, it's 27 kJ/mol (30%) off, and orders only 16 of 21 clear pairs rightly, so it doesn't predict selectivities. Its 22 activation energies are 30 kJ/mol (51%) too low on average. No molecule tested an oxidation, fluoride's attack on Si, or any bond of Si or Ge but Si–O, and nothing tested HfO₂, ZrO₂, a low-k film or any III–V compound but AlN. For bonds of Ge, ωB97M-V rightly makes SiGe slower than Si in TMAH, but with a barrier 40 kJ/mol (46%) too high. That of Ge in H₂O₂ is 57 (83%) too high, which wrongly makes it slower than Si there, though it really etches far faster. Water's own path also runs in such a bath, so a barrier above water's doesn't mean that this etchant slows the step. In our own tests, three new searches in place of the one, with an earlier and less thorough way of following them up, moved 102 barriers by 4 kJ/mol (6%) on average, 13 of them by over 10, and by at most 26. Converging and vibrating the structures again in a triple-zeta basis on every atom moved 21 smaller cases' barriers by 1.2 kJ/mol (1.4%) on average, and by at most 4. The forces leave out the grid's response. Adding it, on a finer grid, moved 34 structures' free energies by 0.3 kJ/mol on average (0.4% of a typical barrier), and by at most 3.", "separate_reactants": {"about": "The zero of every level is the cluster alone at 1 mol/L, and the etchant together with its waters at 1 mol/L, each in the continuum.", "cluster": {"centre": "Si2", "centre's_charge": 0.14, "centre's_neighbours": [{"atoms": "Si2–Ge4", "group": "GeH₃, which leaves", "length_ang": 2.39, "bond_order": 0.99, "charge": 0.24}, {"atoms": "Si2–Ge1", "group": "GeH₃", "length_ang": 2.39, "bond_order": 0.99, "charge": 0.24, "angle_from_the_leaving_atom": 110}, {"atoms": "Si2–Ge3", "group": "GeH₃", "length_ang": 2.391, "bond_order": 0.99, "charge": 0.24, "angle_from_the_leaving_atom": 110}, {"atoms": "Si2–H8", "group": "H", "length_ang": 1.49, "bond_order": 0.96, "charge": -0.1, "angle_from_the_leaving_atom": 109}], "highest_filled_eV": -9.488, "lowest_empty_eV": 1.269}, "etchant_with_its_waters": {"molecules": "OH⁻ + 3 H₂O", "highest_filled_eV": -9.85}}, "mechanism": "associative: the centre takes a new group, and the bond breaks afterwards", "lowest_path_found": [{"point": "the reactants' complex", "molecules": "Ge₃SiH₁₀ + OH⁻ + 3 H₂O", "free_energy_at_25_C_kJ_per_mol": {"ωB97M-V": 33.1, "PBE0-D3(BJ)": 33.1, "r²SCAN-D4": 32.8, "LC-ωPBE-D3(BJ)": 33.8, "ωB97M-V in C-PCM": 43.5}, "energy_without_thermal_terms_by_ωB97M-V_kJ_per_mol": -22.2, "centre": "Si2", "centre's_charge": 0.13, "centre's_neighbours": [{"atoms": "Si2–Ge4", "group": "GeH₃, which leaves", "length_ang": 2.389, "bond_order": 0.99, "charge": 0.23}, {"atoms": "Si2–Ge1", "group": "GeH₃", "length_ang": 2.391, "bond_order": 0.99, "charge": 0.24, "angle_from_the_leaving_atom": 109}, {"atoms": "Si2–Ge3", "group": "GeH₃", "length_ang": 2.389, "bond_order": 0.99, "charge": 0.24, "angle_from_the_leaving_atom": 111}, {"atoms": "Si2–H12", "group": "H", "length_ang": 1.486, "bond_order": 0.96, "charge": -0.1, "angle_from_the_leaving_atom": 110}]}, {"point": "saddle 1", "what": "Between the two ends of its descents, Si2–O7 forms.", "unstable_mode_per_cm": "119i", "that_mode_mostly_changes": ["Si2–O7"], "free_energy_at_25_C_kJ_per_mol": {"ωB97M-V": 54.6, "PBE0-D3(BJ)": 60.9, "r²SCAN-D4": 55.2, "LC-ωPBE-D3(BJ)": 63.4, "ωB97M-V in C-PCM": 42.8}, "energy_without_thermal_terms_by_ωB97M-V_kJ_per_mol": -14.8, "centre": "Si2", "centre's_charge": 0.26, "centre's_neighbours": [{"atoms": "Si2–Ge4", "group": "GeH₃, which leaves", "length_ang": 2.389, "bond_order": 0.97, "charge": 0.23}, {"atoms": "Si2–Ge1", "group": "GeH₃", "length_ang": 2.387, "bond_order": 0.97, "charge": 0.23, "angle_from_the_leaving_atom": 119}, {"atoms": "Si2–Ge3", "group": "GeH₃", "length_ang": 2.385, "bond_order": 0.97, "charge": 0.23, "angle_from_the_leaving_atom": 118}, {"atoms": "Si2–O7", "group": "OH", "length_ang": 2.263, "bond_order": 0.18, "charge": -0.9, "hydrogen_bonds_accepted": 2, "angle_from_the_leaving_atom": 84}, {"atoms": "Si2–H12", "group": "H", "length_ang": 1.538, "bond_order": 0.82, "charge": -0.23, "angle_from_the_leaving_atom": 95}]}, {"point": "intermediate 1", "what": "an adduct", "molecules": "Ge₃SiH₁₁O⁻ + 3 H₂O", "free_energy_at_25_C_kJ_per_mol": {"ωB97M-V": 28.7, "PBE0-D3(BJ)": 35.2, "r²SCAN-D4": 31.6, "LC-ωPBE-D3(BJ)": 45.0, "ωB97M-V in C-PCM": 17.0}, "energy_without_thermal_terms_by_ωB97M-V_kJ_per_mol": -37.9, "centre": "Si2", "centre's_charge": 0.54, "centre's_neighbours": [{"atoms": "Si2–Ge4", "group": "GeH₃, which leaves", "length_ang": 2.391, "bond_order": 0.95, "charge": 0.18}, {"atoms": "Si2–Ge1", "group": "GeH₃", "length_ang": 2.692, "bond_order": 0.59, "charge": -0.1, "angle_from_the_leaving_atom": 87}, {"atoms": "Si2–Ge3", "group": "GeH₃", "length_ang": 2.392, "bond_order": 0.95, "charge": 0.18, "angle_from_the_leaving_atom": 117}, {"atoms": "Si2–O7", "group": "OH", "length_ang": 1.822, "bond_order": 0.45, "charge": -0.87, "hydrogen_bonds_accepted": 2, "angle_from_the_leaving_atom": 93}, {"atoms": "Si2–H12", "group": "H", "length_ang": 1.492, "bond_order": 0.89, "charge": -0.16, "angle_from_the_leaving_atom": 122}]}, {"point": "held point 1", "what": "No lower saddle was found for this part, in which Si2–Ge4 breaks. In its place this is the structure relaxed with Si2–Ge4 held apart, from which DFT falls to the bonded side when it's let go.", "force_left_on_that_bond_eV_per_ang": 0.13, "free_energy_at_25_C_kJ_per_mol": {"ωB97M-V": 37.7, "PBE0-D3(BJ)": 56.6, "r²SCAN-D4": 50.9, "LC-ωPBE-D3(BJ)": 64.9, "ωB97M-V in C-PCM": 33.8}, "energy_without_thermal_terms_by_ωB97M-V_kJ_per_mol": -19.6, "centre": "Si2", "centre's_charge": 0.72, "centre's_neighbours": [{"atoms": "Si2–Ge4", "group": "GeH₃, which leaves", "length_ang": 4.306, "bond_order": 0.04, "charge": -0.47}, {"atoms": "Si2–Ge1", "group": "GeH₃", "length_ang": 2.395, "bond_order": 0.98, "charge": 0.21, "angle_from_the_leaving_atom": 68}, {"atoms": "Si2–Ge3", "group": "GeH₃", "length_ang": 2.399, "bond_order": 0.96, "charge": 0.19, "angle_from_the_leaving_atom": 73}, {"atoms": "Si2–O8", "group": "OH", "length_ang": 1.696, "bond_order": 0.7, "charge": -0.85, "hydrogen_bonds_accepted": 2, "angle_from_the_leaving_atom": 173}, {"atoms": "Si2–H12", "group": "H", "length_ang": 1.487, "bond_order": 0.92, "charge": -0.14, "angle_from_the_leaving_atom": 77}]}, {"point": "intermediate 2", "what": "an intermediate with the bond broken and a new group on the centre", "molecules": "Ge₂SiH₈O + GeH₃⁻ + 3 H₂O", "free_energy_at_25_C_kJ_per_mol": {"ωB97M-V": 23.2, "PBE0-D3(BJ)": 34.2, "r²SCAN-D4": 27.4, "LC-ωPBE-D3(BJ)": 46.7, "ωB97M-V in C-PCM": 16.4}, "energy_without_thermal_terms_by_ωB97M-V_kJ_per_mol": -39.3, "centre": "Si2", "centre's_charge": 0.73, "centre's_neighbours": [{"atoms": "Si2–Ge4", "group": "GeH₃, which leaves", "length_ang": 4.14, "bond_order": 0, "charge": -0.37}, {"atoms": "Si2–Ge1", "group": "GeH₃", "length_ang": 2.389, "bond_order": 0.97, "charge": 0.21, "angle_from_the_leaving_atom": 148}, {"atoms": "Si2–Ge3", "group": "GeH₃", "length_ang": 2.395, "bond_order": 0.96, "charge": 0.19, "angle_from_the_leaving_atom": 72}, {"atoms": "Si2–O7", "group": "OH", "length_ang": 1.676, "bond_order": 0.73, "charge": -0.87, "hydrogen_bonds_accepted": 2, "angle_from_the_leaving_atom": 48}, {"atoms": "Si2–H12", "group": "H", "length_ang": 1.49, "bond_order": 0.9, "charge": -0.16, "angle_from_the_leaving_atom": 99}]}, {"point": "saddle 2", "what": "Between the two ends of its descents, H23 moves from O7 to Ge4.", "unstable_mode_per_cm": "1350i", "that_mode_mostly_changes": ["O7–H23", "Ge4–H23"], "free_energy_at_25_C_kJ_per_mol": {"ωB97M-V": 29.4, "PBE0-D3(BJ)": 34.0, "r²SCAN-D4": 20.1, "LC-ωPBE-D3(BJ)": 46.3, "ωB97M-V in C-PCM": 20.1}, "energy_without_thermal_terms_by_ωB97M-V_kJ_per_mol": -19.6, "centre": "Si2", "centre's_charge": 0.76, "centre's_neighbours": [{"atoms": "Si2–Ge4", "group": "GeH₃, which leaves", "length_ang": 4.097, "bond_order": 0, "charge": -0.11}, {"atoms": "Si2–Ge1", "group": "GeH₃", "length_ang": 2.396, "bond_order": 0.95, "charge": 0.17, "angle_from_the_leaving_atom": 140}, {"atoms": "Si2–Ge3", "group": "GeH₃", "length_ang": 2.4, "bond_order": 0.94, "charge": 0.16, "angle_from_the_leaving_atom": 72}, {"atoms": "Si2–O7", "group": "OH", "length_ang": 1.643, "bond_order": 0.82, "charge": -0.94, "hydrogen_bonds_accepted": 2, "angle_from_the_leaving_atom": 43}, {"atoms": "Si2–H12", "group": "H", "length_ang": 1.495, "bond_order": 0.89, "charge": -0.17, "angle_from_the_leaving_atom": 111}], "other_changing_bonds": [{"atoms": "Ge4–H23", "length_ang": 1.834, "bond_order": 0.56}, {"atoms": "O7–H23", "length_ang": 1.258, "bond_order": 0.37}], "other_imaginary_modes_counted_as_real_per_cm": ["1i"]}, {"point": "the products' complex", "molecules": "Ge₂SiH₇O⁻ + GeH₄ + 3 H₂O", "free_energy_at_25_C_kJ_per_mol": {"ωB97M-V": -43.7, "PBE0-D3(BJ)": -26.4, "r²SCAN-D4": -40.3, "LC-ωPBE-D3(BJ)": -32.2, "ωB97M-V in C-PCM": -44.9}, "energy_without_thermal_terms_by_ωB97M-V_kJ_per_mol": -103.8, "centre": "Si2", "centre's_charge": 0.82, "centre's_neighbours": [{"atoms": "Si2–Ge4", "group": "GeH₄, which leaves", "length_ang": 4.579, "bond_order": 0, "charge": 0.38}, {"atoms": "Si2–Ge1", "group": "GeH₃", "length_ang": 2.406, "bond_order": 0.92, "charge": 0.14}, {"atoms": "Si2–Ge3", "group": "GeH₃", "length_ang": 2.41, "bond_order": 0.9, "charge": 0.13}, {"atoms": "Si2–O6", "group": "O", "length_ang": 1.607, "bond_order": 0.94, "charge": -1.07, "hydrogen_bonds_accepted": 2}, {"atoms": "Si2–H12", "group": "H", "length_ang": 1.502, "bond_order": 0.86, "charge": -0.2}]}], "barrier": {"at_25_C_kJ_per_mol": {"ωB97M-V": 54.6, "PBE0-D3(BJ)": 60.9, "r²SCAN-D4": 55.2, "LC-ωPBE-D3(BJ)": 64.9, "ωB97M-V in C-PCM": 43.5}, "range_over_the_methods_kJ_per_mol": 21.4, "that_range_as_percent_of_ωB97M-V's_barrier": 39, "by_ωB97M-V_it_runs": "from the separate reactants to saddle 1", "its_parts_by_ωB97M-V_kJ_per_mol": {"energy_in_a_vacuum": -94.4, "the_continuum": 79.7, "zero_point_energy": 11.2, "thermal_enthalpy": -2.4, "minus_T_times_entropy": 60.4}, "the_same_rise_by_the_structures'_B3LYP-D4_kJ_per_mol": 68.2}, "rates": [{"celsius": 25, "barrier_by_ωB97M-V_kJ_per_mol": 54.6, "log10_of_the_rate_per_second_with_1_mol_per_L_of_etchant": {"ωB97M-V": 3.2, "PBE0-D3(BJ)": 2.1, "r²SCAN-D4": 3.1, "LC-ωPBE-D3(BJ)": 1.4, "ωB97M-V in C-PCM": 5.2}, "log10_of_the_dilute_rate_constant_from_the_separate_reactants_by_ωB97M-V_L_per_mol_s": 3.2}, {"celsius": 80, "barrier_by_ωB97M-V_kJ_per_mol": 65.6, "log10_of_the_rate_per_second_with_1_mol_per_L_of_etchant": {"ωB97M-V": 3.2, "PBE0-D3(BJ)": 2.2, "r²SCAN-D4": 3.1, "LC-ωPBE-D3(BJ)": 1.9, "ωB97M-V in C-PCM": 4.9}}], "net_reaction": {"about": "That bond's reaction with the neutral reagent, between separate molecules in the continuum with no explicit water, each at 1 mol/L but for water, which is pure. Against eight measured equilibria, ωB97M-V's net reactions are 28 kJ/mol (109%) too favourable for the four in which HF replaces a borate's OH, and 6 (47%) off on average for the rest.", "smiles": "O + [GeH3][SiH]([GeH3])[GeH3] >> O[SiH]([GeH3])[GeH3] + [GeH4]", "free_energy_at_25_C_kJ_per_mol": {"ωB97M-V": -49.6, "PBE0-D3(BJ)": -32.9, "r²SCAN-D4": -45.8, "LC-ωPBE-D3(BJ)": -39.9, "CCSD(T)": -44.1, "ωB97M-V in C-PCM": -53.7}, "energy_without_thermal_terms_by_ωB97M-V_kJ_per_mol": -30.7}, "other_saddles_or_held_points": {"about": "These are the structures' own B3LYP-D4 energies, with no thermal terms, above the reactants' complex. None is on the paths above.", "list": [{"between": ["the reactants' complex", "intermediate 2"], "is_a_saddle": true, "energy_kJ_per_mol": 37.5, "changing_bonds_ang": ["Si–Ge 2.43", "Si–O 2.51", "O–H 1.41", "O–H 1.08"]}]}, "starts_in_the_search": 9322, "series": ["Si–GeH₃, with H or GeH₃ on the centre, in which what changes is the number of GeH₃ groups on the centre", "SiH–GeH₃, with SiH₃ or GeH₃ on the centre, in which what changes is the number of GeH₃ groups on the centre", "MH with three M′H₃ groups, one of which leaves, in which what changes is the elements M and M′", "SiH(GeH₃)₂–GeH₃ with each etchant"], "structures_ang": {"the separate cluster": ["Ge -1.909 -0.690 0.993", "Si -0.333 0.466 -0.381", "Ge 1.278 1.575 0.994", "Ge 0.770 -1.084 -1.828", "H -2.629 0.277 1.957", "H -1.181 -1.755 1.840", "H -2.979 -1.405 0.141", "H -1.051 1.481 -1.202", "H 0.602 2.580 1.951", "H 2.040 0.540 1.848", "H 2.310 2.343 0.141", "H 1.814 -0.373 -2.716", "H 1.503 -2.151 -0.988", "H -0.236 -1.806 -2.750"], "the reactants' complex": ["Ge -2.048 0.660 3.079", "Si -0.849 0.192 1.063", "Ge -1.887 1.390 -0.725", "Ge -0.917 -2.163 0.666", "O 0.845 -0.827 -2.946", "O 1.781 2.523 -1.148", "O 2.684 0.077 -1.318", "O 2.844 -1.668 0.612", "H -2.038 2.170 3.401", "H -1.440 -0.091 4.284", "H -3.519 0.215 2.935", "H 0.558 0.643 1.221", "H -3.315 0.853 -0.957", "H -1.107 1.261 -2.051", "H -1.991 2.894 -0.390", "H -0.331 -2.935 1.868", "H -2.383 -2.610 0.483", "H -0.129 -2.567 -0.595", "H 0.046 -0.339 -2.699", "H 0.953 2.509 -1.649", "H 2.139 1.573 -1.217", "H 1.562 -0.476 -2.317", "H 3.519 0.090 -1.808", "H 2.784 -0.994 -0.150", "H 2.241 -2.381 0.357"], "saddle 1": ["Ge -2.265 -0.543 -1.893", "Si -1.580 -0.484 0.394", "Ge -1.899 1.524 1.641", "Ge 0.119 -1.992 1.132", "O 3.864 0.108 -0.235", "O 1.970 1.671 1.118", "O 0.158 0.675 -0.475", "O 1.792 -0.784 -1.895", "H -3.684 -1.139 -2.096", "H -1.306 -1.395 -2.759", "H -2.284 0.868 -2.532", "H -2.750 -1.292 0.979", "H -0.753 1.749 2.657", "H -3.218 1.543 2.460", "H -1.926 2.776 0.732", "H 0.312 -3.160 0.132", "H 1.514 -1.367 1.354", "H -0.295 -2.648 2.475", "H 3.226 -0.259 -0.888", "H 1.229 1.292 0.533", "H 1.735 1.407 2.020", "H 3.291 0.672 0.333", "H -0.174 1.419 -1.000", "H 1.804 -0.431 -2.797", "H 1.120 -0.209 -1.392"], "intermediate 1": ["Ge -3.055 -1.252 1.207", "Si -1.116 0.046 -0.136", "Ge -1.533 1.892 1.327", "Ge 0.380 -1.637 0.669", "O 3.973 0.259 -1.596", "O 2.351 1.770 0.155", "O 0.164 0.836 -1.164", "O 1.631 -0.776 -2.795", "H -4.507 -0.712 0.896", "H -3.136 -1.357 2.781", "H -3.255 -2.775 0.831", "H -2.035 -0.184 -1.289", "H -0.741 3.187 0.993", "H -1.158 1.513 2.781", "H -3.030 2.292 1.360", "H 0.010 -3.028 0.096", "H 1.886 -1.426 0.364", "H 0.248 -1.758 2.207", "H 3.509 0.809 -0.926", "H 1.526 1.448 -0.296", "H 2.316 1.373 1.039", "H 3.231 -0.176 -2.072", "H -0.179 1.555 -1.720", "H 1.464 -1.684 -2.500", "H 1.054 -0.214 -2.213"], "held point 1": ["Ge 1.486 0.532 -0.175", "Si -0.450 0.032 1.143", "Ge -0.823 -2.324 1.399", "Ge 3.122 -1.647 2.862", "O -1.827 -0.123 -2.399", "O -1.053 2.284 -3.490", "O -1.418 3.310 -0.881", "O -1.744 0.709 0.280", "H 1.057 1.143 -1.527", "H 2.408 1.541 0.536", "H 2.295 -0.747 -0.465", "H -0.389 0.696 2.473", "H -0.788 -2.765 2.876", "H -2.217 -2.681 0.830", "H 0.225 -3.146 0.624", "H 4.481 -1.012 2.284", "H 3.264 -2.993 1.996", "H 3.843 -2.278 4.155", "H -1.320 1.384 -3.182", "H -1.259 3.046 -1.813", "H -0.106 2.207 -3.683", "H -1.888 0.141 -1.455", "H -1.548 2.456 -0.423", "H -2.720 -0.411 -2.640", "H -2.630 0.644 0.675"], "intermediate 2": ["Ge 2.002 1.631 -0.830", "Si 0.442 -0.111 -1.318", "Ge 1.541 -2.238 -1.362", "Ge -2.223 -2.954 0.081", "O -2.218 2.343 0.053", "O 0.109 0.736 2.395", "O -0.733 -0.069 -0.124", "O -0.281 3.405 1.846", "H 1.322 3.015 -0.773", "H 2.696 1.382 0.525", "H 3.091 1.679 -1.923", "H -0.179 0.145 -2.649", "H 1.968 -2.651 0.062", "H 0.653 -3.359 -1.941", "H 2.816 -2.151 -2.232", "H -2.627 -3.694 -1.274", "H -1.381 -4.176 0.670", "H -3.573 -3.310 0.858", "H -1.796 1.465 -0.044", "H -0.182 0.382 1.523", "H 1.045 0.492 2.460", "H -1.607 2.818 0.656", "H -1.273 -0.932 -0.019", "H -0.060 2.474 2.095", "H 0.446 3.679 1.265"], "saddle 2": ["Ge 2.109 1.471 -0.854", "Si 0.241 0.065 -1.376", "Ge 1.090 -2.100 -1.968", "Ge -2.138 -2.757 0.402", "O -2.158 2.333 0.422", "O 0.317 0.496 2.315", "O -0.794 -0.018 -0.102", "O 0.006 3.215 2.085", "H 1.686 2.921 -0.516", "H 2.896 0.932 0.363", "H 3.098 1.550 -2.040", "H -0.423 0.634 -2.588", "H 1.790 -2.774 -0.766", "H -0.002 -3.074 -2.466", "H 2.140 -1.977 -3.098", "H -2.951 -3.410 -0.779", "H -1.164 -3.946 0.750", "H -3.184 -2.905 1.571", "H -1.742 1.466 0.206", "H 1.244 0.219 2.250", "H -0.081 0.256 1.436", "H -1.488 2.761 0.995", "H -1.366 -1.121 0.101", "H 0.203 2.253 2.214", "H 0.671 3.511 1.444"], "the products' complex": ["Ge -1.386 1.791 2.247", "Si -1.413 1.459 -0.136", "Ge 0.594 2.479 -0.997", "Ge 2.437 -0.956 0.423", "O -1.205 -2.041 1.136", "O -1.583 -0.085 -0.549", "O -0.237 -3.501 -1.077", "O -0.468 -1.166 -2.642", "H -0.194 1.085 2.936", "H -2.666 1.258 2.941", "H -1.281 3.292 2.621", "H -2.527 2.332 -0.640", "H 1.855 2.169 -0.156", "H 0.917 2.025 -2.444", "H 0.476 4.025 -1.040", "H 1.985 -0.746 -1.030", "H 1.379 -0.398 1.386", "H 2.634 -2.460 0.689", "H -0.446 -1.787 1.682", "H -0.548 -3.091 -0.239", "H 3.771 -0.222 0.653", "H -0.263 -2.749 -1.711", "H -0.892 -0.697 -1.851", "H -1.351 -1.251 0.520", "H 0.410 -0.766 -2.722"]}, "run_times": ["search by a learned potential (OrbMol-v2) plus a model of solvation (25 atoms): 707 s on 32 vCPUs (AMD EPYC).", "convergence of saddles, with the descents to their ends, by B3LYP-D4 in C-PCM water, in PySCF, 4 runs (25 atoms): 607 to 918 s each on 8 vCPUs (AMD EPYC).", "relaxation of the lowest candidates by B3LYP-D4 in C-PCM water, in PySCF, 4 runs (25 atoms): 509 to 603 s each on 8 vCPUs (AMD EPYC).", "vibrations by B3LYP-D4 in C-PCM water, in PySCF, 8 runs (14 to 25 atoms): 179 to 1,065 s each on 16 vCPUs (AMD EPYC, Intel Xeon).", "search by a learned potential (OrbMol-v2) plus a model of solvation, 3 runs (11 to 14 atoms): 19 to 298 s each on 16 vCPUs (AMD EPYC, Intel Xeon).", "relaxation of the lowest candidates by B3LYP-D4 in C-PCM water, in PySCF, 5 runs (3 to 14 atoms): 17 to 132 s each on 4 vCPUs (AMD EPYC).", "vibrations by B3LYP-D4 in C-PCM water, in PySCF, 4 runs (3 to 12 atoms): 7 to 295 s each on 4 vCPUs (AMD EPYC).", "search by a learned potential (OrbMol-v2) plus a model of solvation, 2 runs (3 to 5 atoms): 10 to 15 s each on 4 vCPUs (AMD EPYC).", "def2-TZVPD single points in PySCF, in four functionals in SMD water, and in ωB97M-V also in C-PCM and a vacuum, 12 runs (3 to 25 atoms): 18 to 1,188 s each on 4 vCPUs (AMD EPYC, Intel Xeon)."]}